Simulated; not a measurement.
{"formula": "C8H6O4S2W", "space_group": "P-1", "property": "electric field gradients and quadrupole couplings", "method": {"name": "r²SCAN+rVV10", "program": "dft", "known_error": "In our tests on 74 crystals, 83 quadrupole couplings of various elements lay typically 10% from the measured ones, and within 25% four times in five, though small ones can be far off."}, "notes": ["The gradients are for atoms at rest. Vzz is the tensor's principal value of largest size. A coupling is the size of eQVzz/h, for the isotope's tabulated quadrupole moment Q (Stone, IAEA, INDC(NDS)-0833, 2021). A site's number counts its element's sites in the structure's order.", "Spin–orbit coupling is left out, which can move the gradients at and beside W. In our tests it moved some heavy elements' by next to nothing, and Bi's in Bi₂Se₃ by over half.", "We haven't compared a gradient at W with measurement, so the known error doesn't cover it.", "Our tests had no ²H. Where water or a CH₃, NH₃ or NH₄ group turns, a measured coupling is an average, and can be far smaller."], "caution": "The crystal's structure or ground state is in some doubt; see the notes after the results.", "structure": {"cell": {"a": 6.827, "b": 7.483, "c": 12.104, "alpha": 95.04, "beta": 97.68, "gamma": 115.45}, "sites": [["W", "2i", -0.0014, 0.194, 0.2153], ["H", "2i", 0.1041, 0.3011, 0.6788], ["H", "2i", 0.1705, 0.6264, 0.3753], ["H", "2i", 0.2476, 0.171, 0.63], ["H", "2i", 0.3164, 0.8913, 0.4017], ["H", "2i", 0.3542, 0.4316, 0.6315], ["H", "2i", 0.414, 0.7467, 0.4793], ["C", "2i", 0.0782, 0.2559, 0.4983], ["C", "2i", 0.1066, 0.6377, 0.8756], ["C", "2i", 0.1311, 0.7638, 0.5286], ["C", "2i", 0.1247, 0.0049, 0.1684], ["C", "2i", 0.2017, 0.2916, 0.6164], ["C", "2i", 0.2566, 0.0163, 0.9001], ["C", "2i", 0.2658, 0.7565, 0.4415], ["C", "2i", 0.2775, 0.3803, 0.1668], ["O", "2i", 0.1587, 0.5362, 0.9245], ["O", "2i", 0.1918, 0.8937, 0.1433], ["O", "2i", 0.3984, 0.1399, 0.9653], ["O", "2i", 0.4366, 0.4936, 0.1434], ["S", "2i", 0.2226, 0.2438, 0.3936], ["S", "2i", 0.2558, 0.8022, 0.6688]], "relaxed_in": "r²SCAN+rVV10", "starting_structure": "a measured one from the Crystallography Open Database"}, "values": {"sites": {"W": {"Vzz_1e21_V_per_m2": 25.3, "asymmetry": 0.54}, "H1": {"Vzz_1e21_V_per_m2": 2.84, "asymmetry": 0.04, "isotope": "2H", "quadrupole_coupling_size_MHz": 0.196, "highest_NQR_line_MHz": 0.149}, "H2": {"Vzz_1e21_V_per_m2": 2.78, "asymmetry": 0.03, "isotope": "2H", "quadrupole_coupling_size_MHz": 0.192, "highest_NQR_line_MHz": 0.146}, "H3": {"Vzz_1e21_V_per_m2": 2.75, "asymmetry": 0.03, "isotope": "2H", "quadrupole_coupling_size_MHz": 0.19, "highest_NQR_line_MHz": 0.144}, "H4": {"Vzz_1e21_V_per_m2": 2.74, "asymmetry": 0.02, "isotope": "2H", "quadrupole_coupling_size_MHz": 0.189, "highest_NQR_line_MHz": 0.143}, "H5": {"Vzz_1e21_V_per_m2": 2.76, "asymmetry": 0.04, "isotope": "2H", "quadrupole_coupling_size_MHz": 0.191, "highest_NQR_line_MHz": 0.145}, "H6": {"Vzz_1e21_V_per_m2": 2.77, "asymmetry": 0.04, "isotope": "2H", "quadrupole_coupling_size_MHz": 0.191, "highest_NQR_line_MHz": 0.146}, "C1": {"Vzz_1e21_V_per_m2": -2.1, "asymmetry": 0.38}, "C2": {"Vzz_1e21_V_per_m2": -6.39, "asymmetry": 0.06}, "C3": {"Vzz_1e21_V_per_m2": -2.16, "asymmetry": 0.37}, "C4": {"Vzz_1e21_V_per_m2": -6.36, "asymmetry": 0.07}, "C5": {"Vzz_1e21_V_per_m2": 1.14, "asymmetry": 0.04}, "C6": {"Vzz_1e21_V_per_m2": -6.34, "asymmetry": 0.11}, "C7": {"Vzz_1e21_V_per_m2": 1.23, "asymmetry": 0.35}, "C8": {"Vzz_1e21_V_per_m2": -6.33, "asymmetry": 0.11}, "O1": {"Vzz_1e21_V_per_m2": -1.64, "asymmetry": 0.16, "Vzz_axis": "towards a neighbouring C", "isotope": "17O", "quadrupole_coupling_size_MHz": 1.01, "highest_NQR_line_MHz": 0.302}, "O2": {"Vzz_1e21_V_per_m2": -1.35, "asymmetry": 0.37, "Vzz_axis": "towards a neighbouring C", "isotope": "17O", "quadrupole_coupling_size_MHz": 0.836, "highest_NQR_line_MHz": 0.244}, "O3": {"Vzz_1e21_V_per_m2": -1.39, "asymmetry": 0.61, "Vzz_axis": "towards a neighbouring C", "isotope": "17O", "quadrupole_coupling_size_MHz": 0.859, "highest_NQR_line_MHz": 0.243}, "O4": {"Vzz_1e21_V_per_m2": -1.62, "asymmetry": 0.5, "Vzz_axis": "towards a neighbouring C", "isotope": "17O", "quadrupole_coupling_size_MHz": 1.0, "highest_NQR_line_MHz": 0.288}, "S1": {"Vzz_1e21_V_per_m2": 13.1, "asymmetry": 0.74, "isotope": "33S", "quadrupole_coupling_size_MHz": 21.9, "highest_NQR_line_MHz": 11.9}, "S2": {"Vzz_1e21_V_per_m2": 13.4, "asymmetry": 0.74, "isotope": "33S", "quadrupole_coupling_size_MHz": 22.4, "highest_NQR_line_MHz": 12.2}}}, "ground_state": {"method": "r²SCAN+rVV10", "program": "dft", "energy_above_hull_meV_per_atom": 344, "magnetic_order": "none"}, "notes_on_the_results": {"notes": ["By Löwdin's projections, O1's p orbital along the axis of Vzz holds 1.57 electrons, and the two across it 1.47 each on average; O3's p orbital along the axis of Vzz holds 1.57 electrons, and the two across it 1.48 each on average; O4's p orbital along the axis of Vzz holds 1.57 electrons, and the two across it 1.47 each on average. These counts move charge from anions to cations, so they compare only between sites with like neighbours, and to about 0.03 electron. In our tests an imbalance of under 0.2 electron followed the gradient poorly.", "The remaining notes are on the crystal's structure and ground state.", "In our tests on crystals of molecules, so narrow a gap in r²SCAN+rVV10 was typically 25 to 40% narrower than HSE06's."]}, "run_times": {"this_property": ["r²SCAN+rVV10 single point with electric field gradients (42 atoms, 80 k-points): 16 s on 16 vCPUs (AMD EPYC).", "r²SCAN+rVV10 single point (42 atoms, 80 k-points): 38 s on 16 vCPUs (AMD EPYC).", "Together these used 14 vCPU-minutes."]}}